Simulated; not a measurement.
{"formula": "LiBaF3", "space_group": "Pm-3m", "property": "relaxed structure and ground state", "method": {"name": "B3LYP", "program": "dft", "in_general": "The crystal is relaxed with density functional theory in a plane-wave PAW code, using B3LYP, a hybrid functional that was fitted to molecules, with a fifth of exact exchange, with spin. DFT starts from a learned potential's guess (PET-MAD or PET-OMat) where that lies near the starting structure, and from the starting structure too where the guess goes far. A few collinear magnetic orders are tried wherever a moment survives, and the relaxation keeps the starting symmetry unless such an order lowers it. All this is at 0 K, for perfectly ordered crystals, without zero-point energy, spin–orbit coupling, a Hubbard U or long-range dispersion forces. Here r²SCAN relaxes each crystal first and searches its magnetic orders. B3LYP then relaxes it again on a coarser k-mesh, and its energy is corrected to the usual mesh by the change that r²SCAN shows between the two. In HSE06, where we tested it, that leaves an error of about 2 meV per atom in an insulator, and up to 20 in a metal. Where both functionals give a crystal no moments and a gap of over 0.15 eV, and r²SCAN shows that the coarser mesh displaces its structure, that is corrected in the same way."}, "values": {"volume_Å3_per_atom": 13.12, "density_g_per_cm3": 5.09, "formation_energy_eV_per_atom": -3.788, "band_gap_eV": 9.07, "least_direct_gap_eV": 9.07, "magnetic_order": "none"}, "structure": {"cell": {"a": 4.033}, "sites": [["Li", "1a", 0, 0, 0], ["Ba", "1b", 0.5, 0.5, 0.5], ["F", "3d", 0.5, 0, 0]], "relaxed_in": "B3LYP", "starting_structure": "a calculated one from the Materials Project", "before_relaxation": {"space_group": "Pm-3m", "cell": {"a": 3.989}, "sites": [["Li", "1a", 0, 0, 0], ["Ba", "1b", 0.5, 0.5, 0.5], ["F", "3d", 0.5, 0, 0]]}}, "notes_on_the_results": {"notes": ["Relaxed LiBaF₃: space group Pm-3m, 5 atoms in the primitive cell, 13.12 Å³ per atom, 5.09 g/cm³", "Neighbours: Li has 6 F at 2.02 Å [LiF₆ octahedron]. Ba has 12 F at 2.85 Å [BaF₁₂ cuboctahedron]. F has 2 Li at 2.02 Å (180° apart) and 4 Ba at 2.85 Å. The shortest Li–Ba distance is 3.49 Å.", "Formation energy: −3.788 eV per atom, from bcc Li (space group Im-3m), bcc Ba (space group Im-3m) and F₂ molecules.", "Magnetism: no moments.", "r²SCAN had relaxed the crystal to 12.62 Å³ per atom.", "Band gap (B3LYP): 9.07 eV, direct, at Γ. On this structure r²SCAN's gap is 7.33 eV, and direct."]}, "run_times": {"this_calculation": ["r²SCAN single point, 4 runs (5 atoms): from 2 s (9×9×9 k-mesh) to 3 s (686 k-points) on 4 vCPUs (AMD EPYC), summing to 10 s.", "r²SCAN relaxation (5 atoms, 128 k-points, 5 steps): 3 s on 4 vCPUs (AMD EPYC).", "B3LYP relaxation (5 atoms, 54 k-points, 6 steps): 6 s on 16 vCPUs (AMD EPYC).", "r²SCAN single point with band energies, 2 runs (5 atoms, 128 k-points): 3 s (bands at 2 k-points) and 4 s (bands at 44 k-points) on 4 vCPUs (AMD EPYC).", "B3LYP single point with band energies (5 atoms, 5×5×5 k-mesh, bands at 1 k-point): 5 s on 16 vCPUs (AMD EPYC).", "Together these used 4.3 vCPU-minutes."]}}